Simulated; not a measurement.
{"formula": "Mo2IrB2", "space_group": "P4/mbm", "property": "electric field gradients and quadrupole couplings", "method": {"name": "r²SCAN", "program": "dft", "known_error": "These runs use's own PAW data, which differ from the ground state's."}, "notes": ["The gradients are for atoms at rest. Vzz is the tensor's principal value of largest size. A coupling is the size of eQVzz/h, for the isotope's tabulated quadrupole moment Q (Stone, IAEA, INDC(NDS)-0833, 2021).", "Spin–orbit coupling is left out, which can move the gradients at and beside Ir. In our tests it moved some heavy elements' by next to nothing, and Bi's in Bi₂Se₃ by over half."], "caution": "Some of these results are doubtful; see the notes after them.", "structure": {"cell": {"a": 5.517, "c": 3.692}, "sites": [["Mo", "4g", 0.1686, 0.6686, 0], ["Ir", "2b", 0, 0, 0.5], ["B", "4h", 0.384, 0.884, 0.5]], "relaxed_in": "r²SCAN", "starting_structure": "a calculated one from the Alexandria database"}, "values": {"sites": {"Mo": {"Vzz_1e21_V_per_m2": 5.75, "asymmetry": 0.26, "isotope": "95Mo", "quadrupole_coupling_size_MHz": 3.06, "highest_NQR_line_MHz": 0.906}, "Ir": {"Vzz_1e21_V_per_m2": 5.09, "asymmetry": 0.0, "Vzz_axis": "along c", "isotope": "191Ir", "quadrupole_coupling_size_MHz": 100, "highest_NQR_line_MHz": 50.2}, "B": {"Vzz_1e21_V_per_m2": -0.18, "asymmetry": 0.92, "isotope": "11B", "quadrupole_coupling_size_MHz": 0.177, "highest_NQR_line_MHz": 0.1}}}, "ground_state": {"method": "r²SCAN", "program": "dft", "energy_above_hull_meV_per_atom": 57, "magnetic_order": "none"}, "notes_on_the_results": {"notes": ["By Löwdin's projections in the DFT code, Ir's d orbitals hold 7.72 electrons, and dxy + dx²−y² − (dxz + dyz)/2 − dz² is −0.18, with z along the axis of Vzz. These counts move charge from anions to cations, so they compare only between sites with like neighbours, and to about 0.03 electron. A positive imbalance makes Vzz more positive, but uneven p orbitals, which aren't counted, often outweigh it.", "The gradient at Ir is less sure than the known error says.", "At Mo and B, a coarser mesh of k-points may change the gradient by up to a quarter, or by 0.04 × 10²¹ V/m² where it is small.", "Where the asymmetry is near 1, Vzz's sign and axis say little.", "The remaining notes are on the crystal's structure and ground state.", "Another structure of this formula, a measured one (COD 1510720) in space group Pnnm, lies 13 meV per atom below the crystal."]}, "run_times": {"this_property": ["r²SCAN single point with electric field gradients (10 atoms, 3,564 k-points): 71 s on 4 vCPUs (Intel Xeon).", "r²SCAN single point with electric field gradients on a coarser k-mesh as a check (10 atoms, 1,536 k-points): 25 s on 4 vCPUs (Intel Xeon).", "r²SCAN single point (10 atoms, 784 k-points): 27 s on 4 vCPUs (Intel Xeon).", "Together these used 8.2 vCPU-minutes."]}}